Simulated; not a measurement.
{"formula": "Sc2IrGa2", "space_group": "P4/mbm", "property": "plasma frequency and Fermi velocity", "method": {"name": "r²SCAN", "program": "The DFT code and BoltzTraP2 26.3.1", "known_error": "In our tests on 28 metals, its plasma frequencies missed the measured ones by 13% in the median and were mostly too high, most of all in the magnets Fe and FeSn, at 1.7 and 2.6 times the measured."}, "notes": ["BoltzTraP2 interpolated the bands from 308 irreducible k-points. The sums over the Fermi surface are at 300 K, without spin–orbit coupling. The plasma frequency is Drude's, unscreened. All electrons are taken to have one mean free path λ, which isn't calculated. Correlations that make electrons heavier are left out."], "values": {"plasma_frequency_eV": 3.85, "rms_fermi_velocity_1e5_m_per_s": 4.55, "resistivity_times_mean_free_path_1e-16_ohm_m2": 15.5, "lowest_plasma_frequency_eV": 2.23, "highest_plasma_frequency_eV": 5.87, "resistivity_times_mean_free_path_along_best_axis_1e-16_ohm_m2": 6.84, "resistivity_times_mean_free_path_along_worst_axis_1e-16_ohm_m2": 42.2}, "structure": {"cell": {"a": 6.677, "c": 3.888}, "sites": [["Sc", "4g", 0.1748, 0.6748, 0], ["Ir", "2b", 0, 0, 0.5], ["Ga", "4h", 0.3688, 0.8688, 0.5]], "relaxed_in": "r²SCAN", "starting_structure": "a calculated one from the Alexandria database"}, "ground_state": {"method": "r²SCAN", "program": "dft", "energy_above_hull_meV_per_atom": 80, "magnetic_order": "none"}, "notes_on_the_results": {"notes": ["The plasma frequency is 2.23 eV in the ab plane and 5.87 along c, with a root mean square of 3.85. On their own k-mesh, these sums have 0.47 states per eV and atom at the Fermi level.", "The resistivity times λ is 42.2 × 10⁻¹⁶ Ω m² in the ab plane and 6.84 along c, with a harmonic mean of 15.5."]}, "run_times": {"this_property": ["r²SCAN single point with band energies (10 atoms, 250 k-points, bands at 54 k-points): 16 s on 4 vCPUs (AMD EPYC).", "r²SCAN single point with band energies, 4 runs (10 atoms, 250 k-points): from 6 s (bands at 130 k-points) to 13 s (bands at 320 k-points) on 16 vCPUs (AMD EPYC), summing to 40 s.", "BoltzTraP2, band interpolation and Boltzmann transport, 3 runs (10 atoms, 8 bands): from 3 s (54 irreducible k-points) to 4 s (308 irreducible k-points) on 4 vCPUs (AMD EPYC), summing to 11 s.", "Together these used 12 vCPU-minutes."]}}